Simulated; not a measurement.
{"formula": "KF", "space_group": "Fm-3m", "property": "the optical frequencies, with the atoms that move in each", "method": {"name": "lattice dynamics at Γ, starting from the crystal as relaxed in PBE", "program": "our DFT code", "run_in": "PBE", "as_run": ["Our DFT code calculated the vibrations at Γ by perturbation theory in PBE, for the relaxed crystal."], "in_general": "The harmonic frequencies at the zone centre of the primitive cell are calculated in the ground state's own method and magnetic order, for a metal or an insulator. They leave out the longitudinal shift, anharmonicity and the rest of the zone, so they can't show that a crystal is stable. Against 15 or more crystals' measurements, r²SCAN's and HSE06's highest frequency was typically 2 or 3% off, more if soft. Our DFT code gives the force constants, or VASP the forces on displaced atoms, from which our own scripts take them. The scripts impose the crystal's symmetry and the acoustic sum rule, and find the modes."}, "notes": ["Our DFT code calculated the vibrations at Γ by perturbation theory in PBE, for the relaxed crystal."], "structure": {"cell": {"a": 5.421}, "sites": [["K", "4a", 0, 0, 0], ["F", "4b", 0.5, 0.5, 0.5]], "relaxed_in": "PBE", "starting_structure": "a measured one from the Crystallography Open Database"}, "values": {"lowest_optical_vibration_at_Γ_in_cm⁻¹": 165, "highest_vibration_at_Γ_without_the_longitudinal_shift_in_cm⁻¹": 165}, "notes_on_the_results": {"notes": ["Optical vibrations at Γ in cm⁻¹: 165 (×3). Its kinetic energy is 67% F and 33% K. In a polar crystal these are the transverse frequencies.", "Each element's frequency in cm⁻¹, if one of its atoms moved in every primitive cell, all in step, with the other atoms held, as a root mean square over sites and directions: K 94 and F 135. That leaves out the forces between an atom and its own copies, the nearest 3.8 Å away, so an atom that moved alone could be far faster. The root mean square of all the frequencies at Γ, with the three acoustic ones as zero, is 116 cm⁻¹."]}, "run_times": {"this_calculation": ["Our DFT code, PBE DFPT Γ-point phonons with their ground state (2 atoms, 6×6×6 k-mesh): 2 s on 4 vCPUs (Intel Xeon)."]}}